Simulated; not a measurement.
{"title": "SiCl₂(g) + Cl* → SiCl₃*, at a surface Si atom on Cl-covered Si(001)-2×1, with one C atom just under the site", "sort": "insertion in a surface bond", "process": "epitaxy on Si from the vapour, or its doping, pretreatment or contamination", "equation": "SiCl₂(g) + Cl* → SiCl₃*", "surface": "Cl-covered Si(001)-2×1, with one C atom just under the site: rows of dimers, eight to a cell. Each dangling bond bears Cl. The site is a surface Si atom. In the equation, * marks a group on the surface.", "molecules": ["dichlorosilylene"], "series": [{"series": "insertion in a surface bond, as a guest atom changes (reaction: SiCl₂(g) + Cl* → SiCl₃*; crystal: Si; face: (001)-2×1; cover of the other sites: Cl; at a surface Si atom)", "what_changes": "a guest atom", "here": "with one C atom just under the site"}], "method": {"slab": "The slab has 7 atomic layers, and was built at the bulk's r²SCAN+rVV10 lattice constants. Its lowest two layers are held, as is the underside's ending of H. The top's reconstruction and cover were chosen, and weren't tested against others. For this record DFT relaxed all but the 64 held atoms of the slab's 160 (Si₁₁₁CH₃₂Cl₁₆), in a periodic cell of 15.37 by 15.37 Å at 90° (2.36 nm²) that is 27.5 Å high.", "dft": "Plane-wave PAW DFT in our DFT code, with a cutoff of 510 eV (around which the plane waves fade out), the single k-point (0.25, 0.25), Gaussian smearing of 0.02 eV and a dipole correction. Each gas is one molecule in a box, at the same cutoff. Structures were converged on r²SCAN+rVV10's own forces, to 0.03 eV/Å unless a doubt says otherwise, by our optimiser, in which a learned potential only chooses the next point. Each energy is then a single point with a search for lower electronic states, magnetic ones included. The values in HSE06-D3(BJ), rev-vdW-DF2, RPBE and ωB97M-V are such single points on r²SCAN+rVV10's structures, and not those methods' own minima or saddles. RPBE has no dispersion term, so can put a state that dispersion binds, as it does a large adsorbed molecule, far too high.", "search": "Paths were searched with the potential PET-MAD (PET-MAD-S 1.6, learned from r²SCAN without spin), with D3(BJ) added. From 1 choice of reacting atoms it relaxed 95 poses with the bonds half made, tried to climb from 1 of them to saddles, and drove the bonds from 10 other starts, and found 9 paths, repeats included. One of the lowest paths was then tried in DFT. Each saddle has a negative curvature in DFT, and was followed down on both sides. A lower path, or another reaction altogether, may exist. Any barrier between the gas and the path's start wasn't searched for in DFT.", "clusters": "A value “on a cluster” is the slab's in ωB97M-V, plus the named method's less ωB97M-V's on CH8Cl4Si4, which is cut from each structure around the reacting atoms, with H on its 8 cut bonds. A gas is its own cluster. Those runs are our DFT code's, all-electron and scalar-relativistic, with the functionals in x2c-TZVPPall with added diffuse functions, and with no counterpoise correction. CCSD(T) is on restricted Hartree–Fock orbitals, with a frozen core and frozen natural orbitals, in x2c-TZVPPall, and MP2 adds the step to x2c-QZVPPall with diffuse functions, without extrapolating. Whatever the cluster leaves out, such as most of a molecule's binding by dispersion, stays the hybrid's. As a test of the cut, the change from r²SCAN+rVV10 to ωB97M-V in the barrier differs by 0.03 eV between cluster and slab, or 9% of that value.", "zero_point_terms": "They are harmonic, from the vibrations of 8 atoms at and around the reacting bonds, with all the others held. Each is for r²SCAN+rVV10's own states, and needn't suit a method whose value is between others.", "warnings": "The optimiser's points go through the program's interface for dynamics, which can warn of a trajectory's energy whenever the search jumps to an unrelated structure. A real change of electronic state at a given structure shows against its single point, and is then listed as a doubt."}, "known_errors": ["This sort of step hasn't been checked against measurements. Where 17 of our saddles' energies from the gas were set against experiments, mostly for small molecules on silicon and metals, r²SCAN+rVV10 was off by 0.38 eV on average (70% of their mean size), and too low in 16. On the same structures the error was 0.30 eV (55%) in rev-vdW-DF2, 0.28 eV (51%) in RPBE.", "In 94 random steps of this kind, a second search with two to four times the tries found a path more than 0.1 eV lower, or one with no barrier, in 6, where barriers averaged 1.0 eV. Six slower ones hadn't ended, and neither search can find a mechanism that wasn't among its routes.", "On our structures, mostly of non-metals, VASP's single points repeated 133 of r²SCAN+rVV10's barriers to 0.008 eV on average (1% of their mean size), and 159 reaction energies to 0.012 eV (1%). A finer k-mesh moved such values by under 0.01 eV on average (under 1%), and by 0.17 eV at most.", "Energies are electronic ones, extrapolated to no smearing, with no zero-point, thermal or entropy terms and no spin–orbit coupling. They hold for this slab and coverage, and the slab's size wasn't varied for this case."], "reacting_bonds": {"site_and_mechanism": "the Si atom enters the Si–Cl bond", "bonds_to_form": ["Si161–Si11", "Si161–Cl159"], "bonds_to_break": ["Si11–Cl159"]}, "outcome": "Two saddles were found on the path.", "values": [{"quantity": "barrier", "definition": "The energy of saddle 1 less that of the adsorbed complex. It's the path's largest rise from a minimum to a later saddle. The path itself starts 0.04 eV above the latter, and no barrier between those two was calculated. In RPBE, another of the path's saddles or minima gives a larger value, which is the one given.", "eV": {"r²SCAN+rVV10": 0.29, "CCSD(T) on a cluster": 0.48, "HSE06-D3(BJ)": 0.26, "rev-vdW-DF2": 0.33, "RPBE": 0.99, "ωB97M-V": 0.44}, "agreement": "The slab's 4 methods with dispersion span 0.18 eV, or 62% of r²SCAN+rVV10's value.", "zero_point_term_to_add_eV": {"r²SCAN+rVV10": 0.01}}, {"quantity": "saddle's energy from the gas", "definition": "The energy of saddle 1 less that of the reactants apart. It's negative where the saddle lies below the gas's level. In RPBE, another of the path's saddles or minima gives a larger value, which is the one given.", "eV": {"r²SCAN+rVV10": -0.02, "CCSD(T) on a cluster": 0.17, "HSE06-D3(BJ)": -0.15, "rev-vdW-DF2": 0.04, "RPBE": 1.16, "ωB97M-V": 0.09}, "agreement": "The slab's 4 methods with dispersion disagree on the sign, and span 0.24 eV.", "zero_point_term_to_add_eV": {"r²SCAN+rVV10": 0.02}}, {"quantity": "reverse barrier", "definition": "The energy of saddle 1 less that of the path's end. It's the largest such rise on the way back from the path's end. In RPBE, another of the path's saddles or minima gives a larger value, which is the one given.", "eV": {"r²SCAN+rVV10": 1.36, "CCSD(T) on a cluster": 1.47, "HSE06-D3(BJ)": 1.29, "rev-vdW-DF2": 1.09, "RPBE": 1.18, "ωB97M-V": 1.28}, "agreement": "The slab's 4 methods with dispersion span 0.27 eV, or 20% of r²SCAN+rVV10's value.", "zero_point_term_to_add_eV": {"r²SCAN+rVV10": -0.04}}, {"quantity": "largest rise", "definition": "Each method's own largest rise from one state to a later one, between the reactants and the products, among the states that it calculated. In r²SCAN+rVV10 it's from the adsorbed complex to saddle 1.", "eV": {"r²SCAN+rVV10": 0.29, "CCSD(T) on a cluster": 0.48, "HSE06-D3(BJ)": 0.26, "rev-vdW-DF2": 0.33, "RPBE": 1.16, "ωB97M-V": 0.44}, "agreement": "The slab's 4 methods with dispersion span 0.18 eV, or 62% of r²SCAN+rVV10's value.", "zero_point_term_to_add_eV": {"r²SCAN+rVV10": 0.01}}, {"quantity": "adsorption energy", "definition": "The energy of the adsorbed complex less that of the reactants apart. It's negative where the gas binds, before it reacts. Only places near the reacting sites were searched.", "eV": {"r²SCAN+rVV10": -0.31, "CCSD(T) on a cluster": -0.31, "HSE06-D3(BJ)": -0.4, "rev-vdW-DF2": -0.29, "RPBE": 0.17, "ωB97M-V": -0.35}, "agreement": "The slab's 4 methods with dispersion agree on the sign, and span 0.11 eV, or 35% of r²SCAN+rVV10's value. RPBE, without dispersion, has the opposite sign to r²SCAN+rVV10.", "zero_point_term_to_add_eV": {"r²SCAN+rVV10": 0.01}}, {"quantity": "reaction energy", "definition": "The energy of the path's end less that of the reactants apart. It's negative where the step releases energy. The product is the minimum in which this path ends, and may not be the lowest.", "eV": {"r²SCAN+rVV10": -1.38, "CCSD(T) on a cluster": -1.3, "HSE06-D3(BJ)": -1.44, "rev-vdW-DF2": -1.05, "RPBE": -0.02, "ωB97M-V": -1.19}, "agreement": "The slab's 4 methods with dispersion agree on the sign, and span 0.39 eV, or 28% of r²SCAN+rVV10's value.", "zero_point_term_to_add_eV": {"r²SCAN+rVV10": 0.06}}], "rate_constants": {"about": "log₁₀ of rates in s⁻¹ over one saddle at one site, by harmonic transition-state theory. Each takes its method's energies, and r²SCAN+rVV10's quantum vibrations of the atoms that the zero-point terms cover, with those under 50 cm⁻¹ raised to that. The spread is that of the methods with dispersion. It isn't the whole error, since tunnelling, other paths, anharmonic motion and the other atoms' entropy are left out. None is given where a barrier is too low for the theory, or from a molecule that the method binds by under 3kT. They haven't been checked against measurements, and aren't rates of growth or etching.", "tables": [{"of": "From the gas over saddle 1. It's for a free site and an ideal gas at 1 Torr, and holds while adsorbed molecules mostly desorb again. None is given where they would mostly fill the site. In RPBE another saddle or minimum gives a larger rise, so there the step is probably slower.", "rates": [{"celsius": 400, "log10_per_second": {"r²SCAN+rVV10": 0.5, "CCSD(T) on a cluster": -0.9, "HSE06-D3(BJ)": 1.4, "rev-vdW-DF2": 0.1, "RPBE": -7.3, "ωB97M-V": -0.3}, "spread_in_decades": 2.3}, {"celsius": 600, "log10_per_second": {"r²SCAN+rVV10": 0.7, "CCSD(T) on a cluster": -0.4, "HSE06-D3(BJ)": 1.4, "rev-vdW-DF2": 0.4, "RPBE": -5.3, "ωB97M-V": 0.0}, "spread_in_decades": 1.8}, {"celsius": 800, "log10_per_second": {"r²SCAN+rVV10": 0.8, "CCSD(T) on a cluster": -0.1, "HSE06-D3(BJ)": 1.4, "rev-vdW-DF2": 0.6, "RPBE": -4.1, "ωB97M-V": 0.3}, "spread_in_decades": 1.5}, {"celsius": 1000, "log10_per_second": {"r²SCAN+rVV10": 1.0, "CCSD(T) on a cluster": 0.2, "HSE06-D3(BJ)": 1.5, "rev-vdW-DF2": 0.7, "RPBE": -3.2, "ωB97M-V": 0.5}, "spread_in_decades": 1.3}]}, {"of": "From the adsorbed complex over saddle 1. The molecule can desorb instead, so this doesn't rank gases by how readily they react. In RPBE another saddle or minimum gives a larger rise, so there the step is probably slower.", "rates": [{"celsius": 400, "log10_per_second": {"r²SCAN+rVV10": 9.2, "CCSD(T) on a cluster": 7.8, "HSE06-D3(BJ)": 9.5, "rev-vdW-DF2": 9.0, "RPBE": null, "ωB97M-V": 8.1}, "spread_in_decades": 1.7}, {"celsius": 600, "log10_per_second": {"r²SCAN+rVV10": 9.7, "CCSD(T) on a cluster": 8.6, "HSE06-D3(BJ)": 9.9, "rev-vdW-DF2": 9.5, "RPBE": null, "ωB97M-V": 8.9}, "spread_in_decades": 1.3}, {"celsius": 800, "log10_per_second": {"r²SCAN+rVV10": 10.0, "CCSD(T) on a cluster": 9.1, "HSE06-D3(BJ)": 10.2, "rev-vdW-DF2": null, "RPBE": null, "ωB97M-V": 9.3}}, {"celsius": 1000, "log10_per_second": {"r²SCAN+rVV10": null, "CCSD(T) on a cluster": null, "HSE06-D3(BJ)": 10.4, "rev-vdW-DF2": null, "RPBE": null, "ωB97M-V": 9.7}}]}, {"of": "Backwards from the path's end over saddle 1. In RPBE another saddle or minimum gives a larger rise, so there the step is probably slower.", "rates": [{"celsius": 400, "log10_per_second": {"r²SCAN+rVV10": 3.3, "CCSD(T) on a cluster": 2.4, "HSE06-D3(BJ)": 3.8, "rev-vdW-DF2": 5.3, "RPBE": 5.6, "ωB97M-V": 3.9}, "spread_in_decades": 2.9}, {"celsius": 600, "log10_per_second": {"r²SCAN+rVV10": 5.6, "CCSD(T) on a cluster": 5.0, "HSE06-D3(BJ)": 6.0, "rev-vdW-DF2": 7.2, "RPBE": 7.4, "ωB97M-V": 6.1}, "spread_in_decades": 2.2}, {"celsius": 800, "log10_per_second": {"r²SCAN+rVV10": 7.1, "CCSD(T) on a cluster": 6.5, "HSE06-D3(BJ)": 7.4, "rev-vdW-DF2": 8.4, "RPBE": 8.5, "ωB97M-V": 7.4}, "spread_in_decades": 1.9}, {"celsius": 1000, "log10_per_second": {"r²SCAN+rVV10": 8.1, "CCSD(T) on a cluster": 7.6, "HSE06-D3(BJ)": 8.3, "rev-vdW-DF2": 9.2, "RPBE": 9.3, "ωB97M-V": 8.4}, "spread_in_decades": 1.6}]}]}, "states": {"about": "All of these are r²SCAN+rVV10's, unless a key names another method. An atom's number is its place in the cell, and a bonded neighbour is any atom within about 1.3 times the sum of the covalent radii, which at a saddle can be a mere contact. Energies count from the surface before the step, with any arriving gas far away. An imaginary wavenumber is from DFT's curvature along a direction that the optimiser's model gave, so its size is a lower limit. Bader's charges are left out where their basins were doubtful, and on a slab with covalent bonds between like atoms, where their signs can mislead. Löwdin's are on another scale, and are too positive by the electrons that their orbitals miss, as their mean shows. A slab's gap and edges are those of the whole thin slab at its k-points, surface states and underside included, so they aren't the material's own. Those points omit Γ, so they can overstate even the slab's gap, and serve only to compare states. Where a molecule has no bound empty level, its LUMO is a state of its box. The dipole is the whole cell's, and is positive where its positive end is on top.", "in_order": [{"state": "the surface before the step", "is": "a minimum", "lengths_Å": {"Si11–Cl159": 2.06}, "bonded_neighbours_Å": {"Si11": "C23 1.97, Cl159 2.06, Si27 2.39, Si12 2.44", "Cl159": "Si11 2.06"}, "loewdin_charges_e": {"Si11": 0.59, "Cl159": -0.2, "mean of all atoms": 0.04}, "gap_eV": {"r²SCAN+rVV10": 1.71, "HSE06-D3(BJ)": 2.18}, "band_edges_from_the_vacuum_eV": {"r²SCAN+rVV10": {"highest_filled": -6.35, "lowest_empty": -4.64}, "HSE06-D3(BJ)": {"highest_filled": -6.69, "lowest_empty": -4.51}}, "dipole_e_Å": -1.19}, {"state": "the arriving gas", "is": "a molecule of SiCl₂", "bonded_neighbours_Å": {"Si161": "Cl162 2.08, Cl163 2.08"}, "loewdin_charges_e": {"Si161": 0.6, "mean of all atoms": 0.06}, "homo_lumo_gap_eV": {"r²SCAN+rVV10": 3.3, "HSE06-D3(BJ)": 4.12}}, {"state": "the adsorbed complex", "is": "a minimum off the path, the lowest that was found with the gas whole, which may lie at another site", "energy_eV": -0.31, "lengths_Å": {"Si161–Cl159": 3.15, "Si161–Cl151": 3.71}, "bonded_neighbours_Å": {"Cl151": "Si7 2.06", "Cl159": "Si11 2.07", "Si161": "Cl162 2.09, Cl163 2.10"}, "loewdin_charges_e": {"Cl151": -0.19, "Cl159": -0.17, "Si161": 0.55, "mean of all atoms": 0.04}, "gap_eV": {"r²SCAN+rVV10": 1.69, "HSE06-D3(BJ)": 2.16}, "dipole_e_Å": -1.36}, {"state": "the path's start", "is": "a minimum", "energy_eV": -0.28, "lengths_Å": {"Si161–Si11": 4.9, "Si161–Cl159": 3.69, "Si11–Cl159": 2.06}}, {"state": "saddle 1", "is": "a saddle", "energy_eV": -0.02, "lengths_Å": {"Si161–Si11": 2.97, "Si161–Cl159": 3.13, "Si11–Cl159": 2.12}, "angles_deg": {"Cl159–Si11–Si161": 74, "Si11–Cl159–Si161": 66}, "imaginary_wavenumber_per_cm": 53, "bonded_neighbours_Å": {"Si11": "C23 1.97, Cl159 2.12, Si27 2.42, Si12 2.51", "Cl159": "Si11 2.12", "Si161": "Cl163 2.07, Cl162 2.08, Cl160 2.58"}, "loewdin_charges_e": {"Si11": 0.57, "Cl159": -0.22, "Si161": 0.57, "mean of all atoms": 0.04}, "gap_eV": {"r²SCAN+rVV10": 1.63, "HSE06-D3(BJ)": 2.09}, "dipole_e_Å": -1.2, "other_bonds_since_the_reactants": "Cl160–Si161 formed"}, {"state": "intermediate 1", "is": "a minimum", "energy_eV": -0.18, "lengths_Å": {"Si161–Si11": 2.46, "Si161–Cl159": 3.06, "Si11–Cl159": 2.23}, "other_bonds_since_the_reactants": "Cl160–Si161 formed"}, {"state": "saddle 2", "is": "a saddle", "energy_eV": -0.12, "lengths_Å": {"Si161–Si11": 2.38, "Si161–Cl159": 2.64, "Si11–Cl159": 2.39}, "angles_deg": {"Cl159–Si11–Si161": 67, "Si11–Cl159–Si161": 56}, "imaginary_wavenumber_per_cm": 154, "bonded_neighbours_Å": {"Si11": "C23 1.98, Si161 2.38, Si27 2.42, Si12 2.47, Cl159 2.39", "Cl159": "Si11 2.39, Si161 2.64", "Si161": "Cl162 2.02, Cl163 2.02, Cl160 2.48, Cl159 2.64, Si11 2.38"}, "loewdin_charges_e": {"Si11": 0.42, "Cl159": -0.32, "Si161": 0.81, "mean of all atoms": 0.04}, "gap_eV": {"r²SCAN+rVV10": 1.67, "HSE06-D3(BJ)": 2.14}, "dipole_e_Å": -0.99, "other_bonds_since_the_reactants": "Cl160–Si161 formed"}, {"state": "the path's end", "is": "a minimum", "energy_eV": -1.38, "lengths_Å": {"Si161–Si11": 2.38, "Si161–Cl159": 2.02, "Si11–Cl159": 3.8}, "bonded_neighbours_Å": {"Si11": "C23 2.00, Si161 2.38, Si27 2.44, Si12 2.47", "Cl159": "Si161 2.02", "Si161": "Cl159 2.02, Cl163 2.03, Cl162 2.05, Si11 2.38"}, "loewdin_charges_e": {"Si11": 0.22, "Cl159": -0.19, "Si161": 0.9, "mean of all atoms": 0.04}, "gap_eV": {"r²SCAN+rVV10": 1.71, "HSE06-D3(BJ)": 2.18}, "dipole_e_Å": -1.17}]}, "structures": {"about": "Positions in Å of the reacting groups and the atoms that hold them, with the vacuum along +z. The slab is periodic in its plane, so two bonded atoms may be printed a cell apart. The minima and saddles are r²SCAN+rVV10's.", "the path's start": "Si11 8.25 7.39 14.59; Si12 10.66 7.62 14.88; C23 7.87 5.76 13.56; Si27 7.75 9.53 13.66; Cl159 7.31 7.44 16.42; Cl160 11.16 7.68 16.89; Si161 9.44 6.35 19.23; Cl162 8.95 8.30 19.80; Cl163 11.32 6.12 20.13", "saddle 1": "Si11 8.20 7.34 14.70; Si12 10.68 7.63 14.82; C23 7.89 5.75 13.57; Si27 7.78 9.50 13.71; Cl159 6.45 7.40 15.90; Cl160 11.45 7.57 16.81; Si161 9.08 6.82 17.48; Cl162 8.63 8.70 18.23; Cl163 9.40 5.72 19.21", "saddle 2": "Si11 8.22 7.32 14.72; Si12 10.68 7.62 14.69; C23 7.88 5.74 13.57; Si27 7.75 9.51 13.81; Cl159 6.15 7.21 15.91; Cl160 10.97 7.61 16.85; Si161 8.51 7.34 17.09; Cl162 8.18 9.12 18.00; Cl163 8.49 5.94 18.55", "the path's end": "Si11 8.38 7.30 14.76; Si12 10.83 7.62 14.84; C23 7.92 5.75 13.58; Si27 7.75 9.48 13.84; Cl159 6.22 7.13 17.88; Cl160 11.79 7.60 16.67; Si161 8.09 7.24 17.12; Cl162 8.86 9.08 17.62; Cl163 9.22 5.88 18.12"}, "run_times": ["relaxations with the learned potential PET-MAD and D3(BJ) (160 atoms): 43 s on 8 vCPUs (AMD EPYC).", "search for the step's paths with the learned potential PET-MAD and D3(BJ) (163 atoms): 3,267 s on 16 vCPUs (AMD EPYC).", "r²SCAN+rVV10 relaxation in our DFT code, with the learned potential PET-MAD choosing the steps, 3 runs (160 to 163 atoms): 69 to 158 s each on 16 vCPUs (AMD EPYC).", "r²SCAN+rVV10 single point in our DFT code, with a search for lower electronic states, 8 runs (160 to 163 atoms): 106 to 286 s each on 16 vCPUs (AMD EPYC).", "r²SCAN+rVV10 relaxation of a molecule in our DFT code, with the learned potential PET-MAD choosing the steps (3 atoms): 15 s on 8 vCPUs (AMD EPYC).", "r²SCAN+rVV10 single point of a molecule in our DFT code, with a search for lower electronic states (3 atoms): 24 s on 8 vCPUs (AMD EPYC).", "r²SCAN+rVV10 search for saddles and their ends in our DFT code, with the learned potential PET-MAD choosing the steps (163 atoms): 1,287 s on 16 vCPUs (AMD EPYC).", "rev-vdW-DF2 single point of a molecule in our DFT code, with a search for lower electronic states (3 atoms): 11 s on 8 vCPUs (AMD EPYC).", "RPBE single point of a molecule in our DFT code, with a search for lower electronic states (3 atoms): 6 s on 8 vCPUs (AMD EPYC).", "HSE06-D3(BJ) single point of a molecule in our DFT code, with a search for lower electronic states (3 atoms): 16 s on 8 vCPUs (AMD EPYC).", "ωB97M-V single point of a molecule in our DFT code, with a search for lower electronic states (3 atoms): 31 s on 8 vCPUs (AMD EPYC).", "rev-vdW-DF2 single point in our DFT code, with a search for lower electronic states (160 atoms): 117 s on 16 vCPUs (AMD EPYC).", "RPBE single point in our DFT code, with a search for lower electronic states (160 atoms): 104 s on 16 vCPUs (AMD EPYC).", "HSE06-D3(BJ) single point in our DFT code, with a search for lower electronic states (160 atoms): 25 s on one H200.", "ωB97M-V single point in our DFT code, with a search for lower electronic states (160 atoms): 85 s on one H200.", "rev-vdW-DF2 single points on 4 structures in our DFT code, with a search for lower electronic states (163 atoms): 492 s on 16 vCPUs (AMD EPYC).", "RPBE single points on 4 structures in our DFT code, with a search for lower electronic states (163 atoms): 443 s on 16 vCPUs (AMD EPYC).", "HSE06-D3(BJ) single points on 4 structures in our DFT code, with a search for lower electronic states (163 atoms): 89 s on one H200.", "ωB97M-V single points on 4 structures in our DFT code, with a search for lower electronic states (163 atoms): 354 s on one H200.", "r²SCAN+rVV10 force constants by finite differences in our DFT code, 5 runs (160 to 163 atoms): 560 to 1,000 s each on 16 vCPUs (AMD EPYC).", "r²SCAN+rVV10 force constants by finite differences in our DFT code (3 atoms): 42 s on 8 vCPUs (AMD EPYC).", "single points of a molecule or a capped cluster in HSE06-D3(BJ), ωB97M-V, r²SCAN+rVV10, in a triple-zeta basis, in our DFT code, 6 runs (3 to 17 atoms): 6 to 18 s each on 8 vCPUs (AMD EPYC).", "CCSD(T) of a molecule or a capped cluster in a triple-zeta basis, with MP2 in a quadruple-zeta one, in our DFT code (14 atoms): 37 s on 16 vCPUs (AMD EPYC).", "CCSD(T) of a molecule or a capped cluster in a triple-zeta basis, with MP2 in a quadruple-zeta one, in our DFT code (3 atoms): 19 s on 8 vCPUs (Intel Xeon).", "CCSD(T) of a molecule or a capped cluster in a triple-zeta basis, with MP2 in a quadruple-zeta one, in our DFT code, 4 runs (17 atoms): 53 to 60 s each on 32 vCPUs (AMD EPYC, Intel Xeon)."]}